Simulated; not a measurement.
{"formula": "Fe2Ni5Al", "space_group": "I4/mmm", "property": "relaxed structure and formation energy", "method": {"name": "r²SCAN", "program": "dft", "known_error": "On magnetic metals in our tests, it missed measured formation enthalpies by 0.08 eV per atom and volumes by 2% on average. Its competing phases and elements may have used any of our builds. Put on one zero, their energies agreed within 0.13 meV per atom in nine of ten, but about one magnetic run in fifty ended in another state."}, "notes": ["A learned potential took the relaxation's first steps, and DFT finished it. No distortion of lower symmetry was looked for, except any that an order of spins or orbitals brings, so the crystal may be unstable against one.", "The hull is built from a list of measured and predicted phases of these elements, in the same method. Most of those were relaxed by a learned potential and then loosely by DFT, which in a few left the potential's cell as it was.", "In our tests the cohesive energies of 22 transition metals missed by 0.4 eV per atom on average, and a compound carries its elements' errors in proportion.", "The states at the Fermi level are averaged over about 0.1 eV.", "A label such as Ni1 counts that element's sites, in the structure's order.", "The formation energy is relative to ferromagnetic bcc Fe, ferromagnetic fcc Ni and fcc Al.", "Our list of phases has no other structure of this formula, so none was compared.", "r²SCAN puts the magnetic metals Cr, Fe and Co too low in energy beside many of their compounds, so one that has been made can seem unstable, most of all where that element is among its competing phases. In our tests, the formation energies of CoSb, Co₂P, Zr₂Co, HfCo₂, FeGe, FeSi and Cr₃Si lay about 0.1 to 0.2 eV per atom above measured ones, but those of Pt's alloys with Cr or Fe (CrPt₃, FePt, FePt₃ and Fe₃Pt) lay about as far below.", "r²SCAN can give a metal moments that are too large, or that the real one lacks, and can choose the wrong order."], "values": {"formation_energy_eV_per_atom": -0.241, "energy_above_hull_meV_per_atom": 23, "cohesive_energy_eV_per_atom": 4.76, "band_gap_eV": 0.0, "states_at_fermi_level_per_eV_per_atom": 0.6, "unenhanced_sommerfeld_coefficient_mJ_per_K2_per_mol_of_atoms": 1.42, "density_g_per_cm3": 8.09, "volume_Å3_per_atom": 11.08, "magnetic_order": "ferromagnetic", "kind_of_order_is_decided_in_this_method": true, "net_moment_μB_per_formula_unit": 7.9, "dimensions_of_bonding": 3, "is_polar": false, "nearest_neighbours_Å": {"Fe–Ni": 2.48, "Ni–Al": 2.5, "Ni–Ni": 2.5}, "neighbours": {"Fe": "8 Ni (4 at 2.48 and 4 at 2.51 Å) and 4 Fe at 2.51 Å [cuboctahedron]", "Ni1": "8 Ni at 2.50 Å and 4 Al at 2.51 Å [cuboctahedron]", "Ni2": "4 Fe (2 at 2.48 and 2 at 2.51 Å), 6 Ni (2 at 2.50 and 4 at 2.51 Å) and 2 Al at 2.50 Å [cuboctahedron]", "Al": "12 Ni (8 at 2.50 and 4 at 2.51 Å) [cuboctahedron]"}, "shortest_distances_of_other_pairs_Å": {"Fe–Al": 3.49, "Al–Al": 3.55}, "lowest_mixture_of_other_formulas": [{"formula": "FeNi", "space_group": "P4/mmm", "share_of_atoms": 0.393, "formation_energy_eV_per_atom": -0.105, "structure_is_from": "the Materials Project"}, {"formula": "Ni2Al", "space_group": "Pmma", "share_of_atoms": 0.321, "formation_energy_eV_per_atom": -0.515, "structure_is_by_analogy": true}, {"formula": "Fe3Ni12Al", "space_group": "P4/mmm", "share_of_atoms": 0.286, "formation_energy_eV_per_atom": -0.204, "structure_is_from": "Alexandria"}], "energy_above_that_mixture_meV_per_atom": 23}, "structure": {"cell": {"a": 3.554, "c": 14.037}, "sites": [["Fe", "4e", 0, 0, 0.2516], ["Ni", "2a", 0, 0, 0], ["Ni", "8g", 0, 0.5, 0.1251], ["Al", "2b", 0, 0, 0.5]], "relaxed_in": "r²SCAN", "before_relaxation": {"source": "a calculated one from the Alexandria database", "space_group": "I4/mmm", "cell": {"a": 3.58, "c": 14.137}, "sites": [["Fe", "4e", 0, 0, 0.2513], ["Ni", "2a", 0, 0, 0], ["Ni", "8g", 0, 0.5, 0.1263], ["Al", "2b", 0, 0, 0.5]]}}, "notes_on_the_results": {"notes": ["The relaxed crystal is itself among the listed phases, one from Alexandria."]}, "run_times": {"relaxation_and_ground_state": ["The learned potential PET-OMat, first guess at the structure, which DFT may not use (8 atoms): 8 s on 4 vCPUs (AMD EPYC).", "r²SCAN single point, 13 runs: from 5 s (8 atoms, 100 k-points, spin-polarised) to 2.9 min (32 atoms, 128 k-points, spin-polarised, light settings) on 4 vCPUs, summing to 8.3 min.", "r²SCAN single point, 5 runs (spin-polarised): from 9 s (16 atoms, 256 k-points, light settings) to 63 s (32 atoms, 256 k-points) on 16 vCPUs (AMD EPYC), summing to 2.3 min.", "r²SCAN relaxation, 2 runs (8 atoms, 512 k-points, spin-polarised): 40 s (4 steps) and 51 s (5 steps) on 4 vCPUs (Intel Xeon).", "r²SCAN relaxation, 2 runs (256 k-points, spin-polarised): 4 s (16 atoms, 6 steps) and 6 s (32 atoms, 5 steps) on one H100 GPU.", "r²SCAN single point (8 atoms, 512 k-points, spin-polarised, light settings): 34 s on 4 vCPUs (AMD EPYC 9R45).", "r²SCAN single point with band energies (8 atoms, 1,024 k-points, bands at 223 k-points, spin-polarised): 10 s on 16 vCPUs (AMD EPYC).", "Together these used 82 vCPU-minutes and 10 s of an H100."]}}